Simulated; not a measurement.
{"formula": "ScSe2", "space_group": "C2/m", "property": "point defect", "of": {"defect": "F on Se's site", "site": ["Se", "4i", 0.459, 0, 0.7884]}, "method": {"name": "DD-RSH-CAM supercell at one k-point, with the atoms held where r²SCAN left them after a search in PBEsol, and corrected for its size", "program": "VASP 6.6.1, with our DFT code for the band gap and the permittivities, and pydefect 0.10.1 for the correction", "known_error": "Seventeen donors' levels were 0.19 eV from measured ones on average, but the six deeper than 0.1 eV were 0.4 off and the worst 1.7."}, "notes": ["Charges from +1 to −1 were calculated, in a supercell of 48 atoms whose images lie 9.5 Å apart. There, at one mean-value k-point, away from Γ, VASP relaxed eleven defect structures with PBEsol, and then, with r²SCAN, the best at each charge that the defect held. A relaxation stops, often at its first step in the second functional, once it is predicted to gain under 4 meV more in the first or 8 meV in the second, and that gain is counted. One that runs out of steps may have up to 50 meV left. The size correction (after Kumagai and Oba) uses a static permittivity of 12 to 24 by axis. Of two sites it is on the one that is lowest at a charge of +1, by 0.01 eV in PBEsol. Its other charges were started only there, and on another site its levels may differ.", "Only the nearest neighbours are listed, so longer bonds may be left out."], "caution": "Some of these results are doubtful; see the notes after them.", "values": {"host_band_gap_eV": 1.08, "stable_charges": null, "transition_levels": [{"charges": "0/-1", "above_valence_band_eV": null, "below_conduction_band_eV": null}]}, "structure": {"cell": {"a": 14.258, "b": 3.891, "c": 5.368, "beta": 99.61}, "sites": [["Sc", "4i", 0.1761, 0, 0.2168], ["Se", "4i", 0.1872, 0, 0.7228], ["Se", "4i", 0.459, 0, 0.7884]], "relaxed_in": "r²SCAN", "starting_structure": "a calculated one from the Alexandria database"}, "ground_state": {"method": "r²SCAN", "program": "our DFT code", "energy_above_hull_meV_per_atom": 58, "magnetic_order": "none"}, "notes_on_the_results": {"notes": ["VASP then ran DD-RSH-CAM on two of the defect's structures and on the perfect cell, with the atoms held. Those are the states that were stable in r²SCAN or might become so, and the hybrid hasn't tested any other charge. The valence-band top is the perfect cell's highest level, moved by r²SCAN's step from its k-point to the true top, and the gap of 1.1 eV is DD-RSH-CAM's by our DFT code. DD-RSH-CAM's share of exact exchange falls from 100% at short range to 11% at long range, which is the inverse of the crystal's electronic permittivity, and is half way between at 0.4 Å.", "As the Fermi level rises through the gap, the defect's charge seems to go from 0 to −1. (0/−1) isn't settled, and came out shallow: no deeper state of its hole was found, and a hydrogen-like model with a calculated band mass of 0.42 free-electron masses binds it by roughly 0.019 eV. No positive state was found to be stable in the gap.", "Counting from the valence-band top, the study from r²SCAN's energies, in HSE06's gap of 0.9 eV, has (0/−1) shallow, about 0.019 eV from the valence-band top by a hydrogen-like model. Not all of that study's levels are settled.", "At a charge of −1, it has 2 Sc at 2.03 Å, where Se had 1 Se at 2.38 Å and 2 Sc at 2.73 Å (of which 1 Se is now 2.93 Å away), and lies 0.9 Å off the site.", "In DD-RSH-CAM some of the charge is in a band at a charge of 0, so that state is left out.", "These further numbers aren't settled. A state at a charge of 0 isn't counted, since some of the charge is in a band. If it is counted, then by DD-RSH-CAM's own states, at 0 and −1, (0/−1) lies 0.04 eV inside the valence band. The energy of so spread a hole depends on the cell. At its one k-point, the perfect crystal's highest filled level lies 0.36 eV below the valence-band top, and the hole gains up to 0.20 eV by exchange with itself.", "The study in r²SCAN has this doubt. By a count of its electrons it could be a donor, but no run at a positive charge gave a state that is counted. r²SCAN's valence band lies above HSE06's, and may cover a donor level. So any level near that band may be wrong, and a positive charge may be stable.", "The remaining notes are on the crystal's structure and ground state.", "In r²SCAN, a gap as narrow as this crystal's is often half the real one, or less."]}, "run_times": {"this_property": ["Our DFT code, r²SCAN DFPT permittivity and Born charges with their ground state (6 atoms, 162 k-points, further k-points of its own for the field's response): 27 s on 16 vCPUs (AMD EPYC).", "Our DFT code, RPA@r²SCAN dielectric matrix at one q-point with its ground state (6 atoms, 6 k-points, 1,318 empty bands, 150 eV screening cutoff): 20 s on 16 vCPUs (Intel Xeon).", "Our DFT code, DD-RSH-CAM single point (6 atoms, 135 k-points): 61 s on 16 vCPUs (AMD EPYC).", "Our DFT code, DD-RSH-CAM's screened stand-in single point with band energies (6 atoms, 135 k-points, bands at 6 k-points): 2.5 min on 16 vCPUs (AMD EPYC).", "Our DFT code, r²SCAN single point (6 atoms, 72 k-points): 6 s on 4 vCPUs (AMD EPYC).", "Our DFT code, HSE06 single point with band energies (6 atoms, 135 k-points, bands at 6 k-points): 2.0 min on 16 vCPUs (AMD EPYC).", "Our DFT code, r²SCAN single point with band energies (6 atoms, 144 k-points, bands at 4 k-points): 7 s on 4 vCPUs (AMD EPYC).", "Our DFT code, r²SCAN DFPT Γ-point phonons, permittivity and Born charges with their ground state (6 atoms, 162 k-points, further k-points of its own for the field's response): 33 s on 16 vCPUs (AMD EPYC).", "pydefect, finite-size charge corrections, 19 runs: 2 to 4 s each on 4 vCPUs (AMD EPYC), summing to 51 s.", "Its runs, timed or not, include those on the perfect crystal, and the semilocal search for the defect's structures."]}}